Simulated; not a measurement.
{"formula": "LiLaNpO5", "space_group": "C2/c", "property": "Bader charges", "method": {"name": "r²SCAN+U (U = 1 eV on Np), with Bader's analysis of the density", "program": "our DFT code", "known_error": "In our tests on over 100 crystals, our DFT code's and VASP's mean charges of an element differed by 0.01 e in the median, and by about 0.3 e at most, in perchlorates, where our DFT code's match a calculation with all the electrons."}, "notes": ["Sites are numbered by element in the order of the structure's list, and are given only where an element's atoms differ by 0.05 e or more.", "A Bader charge is not an oxidation state: in a salt it's usually smaller, and in an alloy it also counts how the atoms share the space.", "Our own script averages the atoms' charges, and gives any maximum of the density on a bond between two like atoms of a non-metal or metalloid to those atoms.", "The values leave out spin–orbit coupling.", "The remaining notes are on the crystal's structure and ground state.", "The ground state's moments on neptunium are the spins alone, without the orbital moments that spin–orbit coupling brings. The real moments on neptunium, and their order, may be quite different, or they may vanish.", "With spin–orbit coupling a gap in r²SCAN+U is usually too narrow, so it needn't be nearer the real one than the gap without.", "r²SCAN+U can choose the wrong magnetic order, or give one to a crystal that really has none."], "values": {"mean_charges_e": {"Li": 0.9, "La": 2.21, "Np": 2.81, "O": -1.18}, "charges_of_unlike_sites_e": {"O1": -1.18, "O2": -1.15, "O3": -1.22}, "mean_basin_volumes_Å3": {"Li": 3.1, "La": 20.2, "Np": 14.0, "O": 16.1}}, "structure": {"cell": {"a": 6.884, "b": 9.516, "c": 8.05, "beta": 116.66}, "sites": [["Li", "4e", 0, 0.0629, 0.25], ["La", "4e", 0, 0.4182, 0.25], ["Np", "4c", 0.25, 0.25, 0], ["O", "4e", 0, 0.6657, 0.25], ["O", "8f", 0.0298, 0.2063, 0.0866], ["O", "8f", 0.2425, 0.4496, 0.0962]], "relaxed_in": "r²SCAN+U (U = 1 eV on Np)", "starting_structure": "a calculated one from the Alexandria database"}, "ground_state": {"method": "r²SCAN+U", "program": "our DFT code", "energy_above_hull_meV_per_atom": 42, "magnetic_order": "antiferromagnetic"}, "run_times": {"this_property": ["Our DFT code, r²SCAN+U single point with Bader charges (16 atoms, 180 k-points, spin-polarised): 65 s on 16 vCPUs (Intel Xeon)."]}}